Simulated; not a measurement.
{"formula": "ScZnSn2", "space_group": "P4/mmm", "property": "Bader charges", "method": {"name": "r²SCAN, with Bader's analysis of the density", "program": "our DFT code", "known_error": "In our tests on over 100 crystals, our DFT code's and VASP's mean charges of an element differed by 0.01 e in the median, and by about 0.3 e at most, in perchlorates, where our DFT code's match a calculation with all the electrons."}, "notes": ["A Bader charge is not an oxidation state: in a salt it's usually smaller, and in an alloy it also counts how the atoms share the space.", "Our own script averages the atoms' charges, and gives any maximum of the density on a bond between two like atoms of a non-metal or metalloid to those atoms.", "Electrons between the atoms, as in an electride, count as an atom's unless the density has a maximum there.", "The values leave out spin–orbit coupling.", "The remaining notes are on the crystal's structure and ground state.", "r²SCAN puts grey tin, the reference for Sn, about 0.1 eV per atom too far below white tin, the metal (against the real difference in Mehl et al., arXiv:2010.07168). So a metal's formation energy can be about 0.1 eV too high for each Sn atom, as our fit to measured intermetallics also finds, with a wide scatter. That changes its energy above the hull only where elemental Sn is a competing phase."], "structure": {"cell": {"a": 4.51, "c": 4.168}, "sites": [["Sc", "1a", 0, 0, 0], ["Zn", "1c", 0.5, 0.5, 0], ["Sn", "2e", 0, 0.5, 0.5]], "relaxed_in": "r²SCAN", "starting_structure": "a calculated one from the Alexandria database"}, "values": {"mean_charges_e": {"Sc": 1.42, "Zn": -0.2, "Sn": -0.61}, "mean_basin_volumes_Å3": {"Sc": 12.5, "Zn": 18.5, "Sn": 26.9}}, "ground_state": {"method": "r²SCAN", "program": "our DFT code", "energy_above_hull_meV_per_atom": 94, "magnetic_order": "none"}, "notes_on_the_results": {"notes": ["The remaining notes are on the crystal's structure and ground state.", "Another structure of this formula, one built by analogy in space group P4/nmm, lies 67 meV per atom below the crystal."]}, "run_times": {"this_property": ["Our DFT code, r²SCAN single point with Bader charges (4 atoms, 2,592 k-points): 24 s on 4 vCPUs (AMD EPYC)."]}}